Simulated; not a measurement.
{"formula": "Zn2SnO4", "space_group": "P4_122", "property": "Mössbauer parameters", "of": {"nucleus": "119Sn"}, "method": {"name": "r²SCAN", "program": "dft", "known_error": "In our tests its isomer shifts missed 27 measured ones by 0.12 mm/s on average, and its splittings were typically a quarter off, and too large for tin(II)."}, "notes": ["The parameters are for atoms at rest. The splitting has the sign of eQVzz, for the excited nucleus's tabulated quadrupole moment Q of −132 mb (Stone, IAEA, INDC(NDS)-0833, 2021).", "The isomer shift is against CaSnO₃ or SnO₂, from the density at the nucleus by a straight line that is fitted to measured shifts. How well it ranks similar crystals hasn't been tested.", "Spin–orbit coupling is left out, which can move the gradients at and beside Sn. In our tests it moved some heavy elements' by next to nothing, and Bi's in Bi₂Se₃ by over half.", "Where the asymmetry is near 1, the signs and Vzz's axis say little.", "The remaining notes are on the crystal's structure and ground state.", "The gap of an oxide of Zn, Cd, In or tetravalent Sn in r²SCAN is often half the real one."], "structure": {"cell": {"a": 6.133, "c": 8.616}, "sites": [["Zn", "4a", 0, 0.2248, 0], ["Zn", "4c", 0.2539, 0.2539, 0.375], ["Sn", "4b", 0.5, 0.2339, 0], ["O", "8d", 0.0103, 0.2553, 0.756], ["O", "8d", 0.2574, 0.4775, 0.9901]], "relaxed_in": "r²SCAN", "starting_structure": "a calculated one from the Alexandria database"}, "values": {"sites": {"Sn": {"isomer_shift_mm_per_s": 0.23, "quadrupole_splitting_mm_per_s": -0.28, "Vzz_1e21_V_per_m2": 3.02, "asymmetry": 0.85, "Vzz_axis": "at 72° to its shortest bond (to O)"}}}, "ground_state": {"method": "r²SCAN", "program": "dft", "energy_above_hull_meV_per_atom": 8, "magnetic_order": "none"}, "notes_on_the_results": {"notes": ["By Löwdin's projections, Sn's valence shell holds 0.85 s and 1.53 p electrons, of which the p orbital along the axis of Vzz holds 0.51 electrons, and the two across it 0.51 each on average. These counts move charge from anions to cations, so they compare only between sites with like neighbours, and to about 0.03 electron. So small an imbalance says little about the gradient. In a few test crystals an s electron was worth about +3.6 mm/s of shift, and a p electron −0.4."]}, "run_times": {"this_property": ["r²SCAN single point with electric field gradients (28 atoms, 108 k-points): 35 s on 4 vCPUs (AMD EPYC).", "r²SCAN single point (28 atoms, 108 k-points): 41 s on 4 vCPUs (Intel Xeon).", "Together these used 5.1 vCPU-minutes."]}}